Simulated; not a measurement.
{"material": "amorphous Ga₄₁In₃₂Zn₂₇ oxide", "nominal_atomic_percent": {"Ga": 17.34, "In": 13.53, "O": 57.72, "Zn": 11.42}, "how_its_cells_were_made": "The learned potential PET-MAD-S 1.6 cooled 6 melts of about 99 atoms (starting temperature 3200 to 3500 K) at 70 to 78 K/ps, with its pressure corrected to DFT's, to 45% of their starting temperature, and then to 300 K in a few ps. VASP, in r²SCAN+rVV10 without spin, then relaxed each glass's atoms and volume at 0 K. Springs kept the hot anions from pairing. So fast a quench leaves more disorder than a real glass has, and the composition may really crystallise or unmix.", "cell": "Number 4 of 6. One cell's values scatter about the glass's.", "atoms_in_the_cell": {"Ga": 18, "In": 14, "O": 60, "Zn": 12}, "structure": {"method": "A learned potential's quench, last relaxed in r²SCAN+rVV10 by our DFT code.", "cubic_cell_side_angstrom": 11.009, "positions_angstrom": {"Ga": [[0.7, 8.6, 8.77], [6.69, 1.84, 2.73], [1.97, 5.37, 1.95], [5.48, 10.01, 6.56], [9.95, 1.61, 9.11], [8.0, 8.8, 5.49], [2.97, 3.95, 10.24], [10.71, 10.85, 6.6], [10.09, 4.36, 3.3], [0.41, 5.09, 5.91], [5.99, 9.48, 9.99], [4.89, 10.73, 3.2], [9.46, 1.41, 1.5], [2.55, 3.2, 7.22], [0.6, 1.98, 4.67], [5.14, 7.48, 4.42], [9.34, 4.09, 0.39], [2.97, 0.36, 6.07]], "In": [[1.89, 8.45, 5.68], [0.43, 5.02, 9.32], [5.3, 1.84, 8.24], [10.39, 7.46, 3.42], [3.58, 2.49, 3.46], [4.75, 7.69, 1.13], [6.92, 7.22, 8.13], [1.93, 0.61, 9.34], [7.89, 9.47, 2.16], [9.08, 6.97, 10.55], [3.59, 7.11, 8.89], [8.51, 3.96, 7.94], [8.06, 1.34, 5.79], [6.2, 4.61, 10.23]], "O": [[8.01, 2.33, 3.98], [3.27, 7.33, 4.56], [2.62, 1.08, 0.14], [8.47, 10.31, 6.44], [4.4, 8.45, 10.21], [10.49, 5.49, 0.13], [0.13, 6.88, 5.53], [4.84, 1.29, 2.07], [4.36, 3.36, 7.19], [0.28, 0.82, 8.14], [1.54, 1.97, 3.08], [3.22, 4.57, 3.21], [4.94, 5.61, 0.51], [10.84, 3.7, 4.83], [7.74, 4.9, 0.76], [0.99, 9.76, 10.11], [8.97, 7.61, 1.54], [10.22, 0.93, 5.19], [6.95, 2.91, 9.19], [9.57, 10.62, 1.71], [3.38, 0.9, 7.88], [2.43, 5.62, 9.64], [7.2, 3.92, 6.37], [9.0, 1.99, 7.53], [3.77, 9.67, 6.16], [1.96, 3.93, 0.78], [2.15, 4.85, 6.38], [1.37, 10.44, 5.95], [1.76, 3.17, 8.92], [5.3, 5.8, 5.23], [8.63, 5.38, 3.69], [2.09, 7.96, 7.77], [10.45, 9.22, 7.54], [5.72, 3.44, 3.28], [4.02, 0.74, 4.5], [4.24, 9.12, 2.74], [6.14, 0.72, 6.65], [7.9, 8.48, 9.6], [5.88, 6.83, 2.79], [2.72, 6.98, 1.53], [8.89, 0.17, 9.75], [7.7, 1.84, 1.12], [6.37, 9.13, 0.79], [6.74, 10.95, 3.26], [5.28, 5.96, 8.44], [8.75, 8.62, 3.89], [5.96, 9.1, 8.09], [2.09, 2.1, 5.79], [10.78, 1.38, 0.11], [10.39, 4.98, 7.45], [10.01, 3.17, 1.9], [6.16, 8.82, 5.22], [5.7, 0.35, 9.93], [7.92, 5.66, 9.17], [0.9, 8.8, 3.71], [4.55, 3.08, 10.2], [0.37, 5.65, 2.86], [9.75, 3.38, 9.72], [10.65, 7.12, 9.09], [8.22, 7.32, 6.56]], "Zn": [[7.68, 6.23, 2.23], [8.65, 9.83, 8.35], [3.37, 5.42, 4.99], [7.37, 1.31, 10.3], [1.31, 2.08, 1.16], [7.21, 4.19, 4.48], [10.01, 7.11, 7.17], [5.06, 4.96, 2.32], [10.49, 10.4, 0.03], [4.5, 1.3, 0.19], [5.53, 4.79, 6.82], [2.45, 8.35, 2.84]]}}, "density": {"method": "The volume that VASP's r²SCAN+rVV10 gave after the learned potential's quench.", "known_error": "It was 4% from the measured density (root mean square) in 45 oxide glasses and dense films.", "g_per_cm3": 5.73}, "thermal_conductivity": {"method": "Calculated by the harmonic theory of Allen and Feldman, in r²SCAN+rVV10 without spin, by our plane-wave PAW DFT code. That relaxed the cell's atoms again at its volume, to 0.003 eV/Å, and found its force constants by perturbation theory, at 500 eV and Γ. They were interpolated to 4×4×4 wavevectors, with the long-ranged forces of the Born charges. A mode's diffusivity sums its couplings to the others by the heat flux, and we gave that sum's delta function a Gaussian's standard deviation of 0.96 meV, which is four spacings of the lower half of the modes. The modes have Bose–Einstein statistics, and the structure is frozen at every temperature. Anharmonicity, the long free paths of sound waves, any electrons' heat and a film's interfaces are left out.", "known_error": "It usually reads low, and it failed its check on films. For about 55 bulk oxide glasses at room temperature, it gave a median 0.8 of the measured value, and 0.65 to 1.1 for eight in ten. About a quarter of those were measured as diffusivities, which we multiplied by our own heat capacities. For 19 oxide and nitride films the median was 0.8 too, but that range was 0.5 to 1.6, and it predicted the changes between one laboratory's films no better than assuming none. In–Zn and In–Ga–Zn oxides read 0.45 to 0.75, and no oxide of Hf or Zr could be checked. Other temperatures are nearly unchecked, and the cold values can be much lower still, as Si₃N₄'s was at 100 K.", "cautions": ["Some of these results are doubtful; see the notes after them."], "at_300_k_w_per_m_k": 0.731, "along_x_y_and_z_at_300_k_w_per_m_k": [0.746, 0.743, 0.705], "by_temperature_w_per_m_k": {"100 K": 0.444, "150 K": 0.562, "200 K": 0.64, "250 K": 0.694, "300 K": 0.731, "400 K": 0.778, "500 K": 0.803, "600 K": 0.818}, "notes_on_the_results": {"cautions": ["In this cell, some interpolated modes away from Γ are imaginary, and are left out."]}}, "dielectric_response": {"method": "Perturbation theory in r²SCAN+rVV10 by our DFT code, on a shifted 2×2×2 mesh, with the ions' part from the harmonic modes at Γ. One soft mode can dominate that part in a cell.", "known_error": "These weren't themselves checked against measurements. In 356 oxide cells both constants were a median 2% above those of a method in VASP, whose static constant erred by about 25% against measured oxides. That one was 1.6 to 1.8 times too high for five of nine films with much La or Zr, and only 0.4 to 0.6 of the four highest measured constants, those of Nb₂O₅, SrTa₂O₆, LaLuO₃ and a bismuth borate.", "electronic_dielectric_constant": 3.96, "static_dielectric_constant": 14.4, "mean_born_charges_e": {"Ga": 2.88, "In": 3.2, "O": -2.02, "Zn": 2.05}}, "run_times": ["r²SCAN+rVV10 relaxation, perturbation theory with a field and Allen–Feldman sums in our DFT code (104 atoms): 879 s on 16 vCPUs (AMD EPYC)."]}